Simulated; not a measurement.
{"formula": "Ag2CdGeS4", "space_group": "Pmn2_1", "property": "piezoelectric response", "method": {"name": "r²SCAN, from the Berry phases and stresses of strained cells, the Born charges and the vibrations at Γ, at 0 K", "program": "dft", "known_error": "In our tests of r²SCAN on three crystals like wurtzite, d₃₃ was 2 to 20% from the measured one, and a soft crystal's coefficients, or those whose electrons' and atoms' parts largely cancel, can be much further off."}, "notes": ["The coefficients are the independent ones of one domain, in Voigt's notation, with x along a and y in the plane of a and b. e is for a held strain, and d for a free crystal.", "The remaining notes are on the crystal's structure and ground state.", "r²SCAN puts Cu's and Ag's filled d levels too high, so such a compound's gap is typically 0.6 to 1.1 eV too narrow, and can close."], "structure": {"cell": {"a": 7.785, "b": 7.102, "c": 6.654}, "sites": [["Ag", "4b", 0.2411, 0.1729, 0], ["Cd", "2a", 0, 0.3583, 0.4805], ["Ge", "2a", 0, 0.6739, 0.9847], ["S", "2a", 0, 0.3818, 0.8652], ["S", "2a", 0, 0.6802, 0.3191], ["S", "4b", 0.2318, 0.8313, 0.8779]], "relaxed_in": "r²SCAN", "starting_structure": "a calculated one from the Materials Project"}, "values": {"largest_longitudinal_e_C_per_m2": 0.44, "largest_longitudinal_d_pC_per_N": 9.0, "largest_shear_d_pC_per_N": 16.6, "size_of_hydrostatic_d_pC_per_N": 0.6, "largest_longitudinal_g_mV_m_per_N": 99.7, "largest_thickness_coupling_k2_percent": 2.3, "largest_shear_thickness_coupling_k2_percent": 5.7, "largest_clamped_film_e31f_C_per_m2": 0.47, "largest_harvesting_figure_GPa": 2.5, "e_C_per_m2": {"e15": -0.17, "e24": -0.21, "e31": -0.16, "e32": -0.25, "e33": 0.44}, "d_pC_per_N": {"d15": -12.0, "d24": -16.6, "d31": -2.4, "d32": -7.2, "d33": 9.0}, "elastic_constants_GPa": {"C11": 77.1, "C12": 47.3, "C13": 40.5, "C22": 80.8, "C23": 50.0, "C33": 99.9, "C44": 12.9, "C55": 14.4, "C66": 13.3}}, "ground_state": {"method": "r²SCAN", "program": "dft", "energy_above_hull_meV_per_atom": 0, "magnetic_order": "none"}, "notes_on_the_results": {"notes": ["The longitudinal e is largest in size along c, at +0.44 C/m². Of that, −0.58 comes from the electrons with the atoms held, and +1.02 from the atoms' shifts.", "A plate's most nearly longitudinal thickness vibration has a coupling k² of up to 2.3%, with the plate's normal along c. Along it, the static permittivity with the cell held is 9.5, and the stiffness against stretching is 100 GPa. A shear thickness vibration's k² is up to 5.7%, with the normal along (x, y, z) = (0.00, 0.53, 0.85).", "In a film that its substrate holds in the plane, the transverse coefficient e₃₁,f, which is the charge on its faces for a stretch in the plane, is up to 0.47 C/m² in size, with the film's normal along c. The harvesting figure e₃₁,f²/ε is up to 2.5 GPa, with the normal along c, where the film's relative permittivity is 9.7.", "In size, the largest longitudinal d is 9.0 pC/N, along c. The largest voltage coefficient g of a plate with electrodes on its faces, which is d over the free crystal's permittivity, both along its normal, is 99.7 mV m/N, along c. The largest shear coefficient of any cut is 16.6 pC/N in size, with the field along b, and the shear in a plane that contains the field. The hydrostatic coefficient, which is the polarisation that an equal pressure on all sides gives, is 0.6 pC/N in size. For a field along the polar axis, in whichever sense gives the larger result, the least of the three principal strain coefficients is −7.2 pC/N."]}, "run_times": {"this_property": ["r²SCAN DFPT Γ-point phonons, permittivity and Born charges with their ground state (16 atoms, 72 k-points, 10×10×10 k-mesh for the field's response in a reduced basis): 13 min on 16 vCPUs (AMD EPYC).", "r²SCAN single point with Berry-phase polarisation (16 atoms, 5×5×5 k-mesh): 86 s on 4 vCPUs (AMD EPYC).", "r²SCAN single point with Berry-phase polarisation, 6 runs (16 atoms, 5×5×5 k-mesh): 30 to 79 s each on 16 vCPUs, summing to 4.7 min.", "Together these used 4.9 vCPU-hours."]}}